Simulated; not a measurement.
{"formula": "Ba2YSbO6", "space_group": "Fm-3m", "property": "relaxed structure and formation energy", "method": {"name": "r²SCAN", "program": "dft", "known_error": "On oxides and halides in our tests, it missed measured formation enthalpies by 0.07 eV per atom and volumes by 1% on average. Its competing phases and elements may have used any of our builds. Put on one zero, their energies agreed within 0.13 meV per atom in nine of ten, but about one magnetic run in fifty ended in another state."}, "notes": ["The values with spin–orbit coupling rest on a further run, with no atom moved. All the others leave it out.", "The hull is built from a list of measured and predicted phases of these elements, in the same method. Most of those were relaxed by a learned potential and then loosely by DFT, which in a few left the potential's cell as it was.", "In our tests the cohesive energies of 22 transition metals missed by 0.4 eV per atom on average, and a compound carries its elements' errors in proportion.", "The formation energy is relative to bcc Ba, hcp Y (ferromagnetic in r²SCAN, unlike the real metal; the moments lower that metal by about 40 meV per Y atom), rhombohedral Sb and O₂ molecules.", "The relaxed crystal is itself among the listed phases, one from the Materials Project.", "The gap in r²SCAN is typically 20 to 30% too narrow, by our tests."], "values": {"formation_energy_eV_per_atom": -2.953, "energy_above_hull_meV_per_atom": 0, "cohesive_energy_eV_per_atom": 5.73, "band_gap_eV": 4.76, "gap_is_direct": true, "least_direct_gap_eV": 4.76, "density_g_per_cm3": 6.44, "volume_Å3_per_atom": 15.0, "magnetic_order": "none", "formation_energy_with_spin_orbit_eV_per_atom": -2.949, "band_gap_with_spin_orbit_eV": 4.76, "least_direct_gap_with_spin_orbit_eV": 4.76, "dimensions_of_bonding": 3, "is_polar": false, "nearest_neighbours_Å": {"Sb–O": 1.99, "Y–O": 2.23, "Ba–O": 2.98}, "neighbours": {"Ba": "12 O at 2.98 Å [BaO₁₂ cuboctahedron]", "Y": "6 O at 2.23 Å [YO₆ octahedron]", "Sb": "6 O at 1.99 Å [SbO₆ octahedron]", "O": "1 Sb at 1.99 Å, 1 Y at 2.23 Å and 4 Ba at 2.98 Å"}, "shortest_distances_of_other_pairs_Å": {"Ba–Y": 3.65, "Ba–Sb": 3.65}, "lowest_mixture_of_other_formulas": [{"formula": "Ba4Sb2O9", "space_group": "P6_3/m", "share_of_atoms": 0.375, "formation_energy_eV_per_atom": -2.485, "structure_is_by_analogy": true}, {"formula": "Ba4YSbO8", "space_group": "Cmmm", "share_of_atoms": 0.35, "formation_energy_eV_per_atom": -2.909, "structure_is_by_analogy": true}, {"formula": "Y3SbO7", "space_group": "Cmcm", "share_of_atoms": 0.275, "formation_energy_eV_per_atom": -3.247, "structure_is_from": "the Materials Project"}], "energy_above_that_mixture_meV_per_atom": -110}, "structure": {"cell": {"a": 8.434}, "sites": [["Ba", "8c", 0.25, 0.25, 0.25], ["Y", "4a", 0, 0, 0], ["Sb", "4b", 0.5, 0.5, 0.5], ["O", "24e", 0.2639, 0, 0]], "relaxed_in": "r²SCAN", "before_relaxation": {"source": "a guess, made by putting other elements into a known structure and scaling its cell", "space_group": "R-3", "cell": {"a": 6.035, "c": 14.627}, "sites": [["Ba", "6c", 0, 0, 0.2514], ["Y", "3a", 0, 0, 0], ["Sb", "3b", 0, 0, 0.5], ["O", "18f", 0.0297, 0.4729, 0.2439]]}}, "notes_on_the_results": {"notes": ["DFT reaches this structure both by itself and after a learned potential has taken the relaxation's first steps. No distortion of lower symmetry was looked for, except any that an order of spins or orbitals brings, so the crystal may be unstable against one.", "The crystal's relaxation began in space group R-3 with 10 atoms in the primitive cell, and ended within 0.03 Å of the higher symmetry of space group Fm-3m.", "Through its 12 O, Ba shares faces with 6 Ba, 4 Y and 4 Sb, and corners with 12 Ba. Through its 6 O, Y shares faces with 8 Ba, and corners with 6 Sb. Through its 6 O, Sb shares faces with 8 Ba, and corners with 6 Y.", "Another structure of this formula, one from the Materials Project in space group Pn-3, lies 1 meV per atom above the crystal, which counts as a tie, and has nearly the same volume.", "No moments survive from a start with parallel spins.", "The band gap is direct, at Γ."]}, "run_times": {"relaxation_and_ground_state": ["The learned potential PET-MAD, first guess at the structure, which DFT may not use (10 atoms): 11 s on 4 vCPUs (Intel Xeon).", "r²SCAN single point, 3 runs (10 atoms): from 8 s to 9 s (both of those: 4×4×4 k-mesh, spin-polarised) on 4 vCPUs (Intel Xeon), summing to 25 s.", "r²SCAN relaxation, 2 runs (10 atoms): 10 s (50 k-points, 5 steps) and 27 s (4×4×4 k-mesh, 12 steps) on 4 vCPUs (Intel Xeon).", "r²SCAN relaxation (10 atoms, 320 k-points, 2 steps): 6 s on 16 vCPUs (AMD EPYC).", "r²SCAN single point with band energies, 2 runs (10 atoms, 4×4×4 k-mesh): 6 s (bands at 3 k-points) and 17 s (bands at 80 k-points) on 4 vCPUs (Intel Xeon).", "r²SCAN+SOC single point with band energies (10 atoms, 50 k-points, bands at 8 k-points): 18 s on 4 vCPUs (Intel Xeon).", "Together these used 9.2 vCPU-minutes."]}}